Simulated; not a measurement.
{"formula": "KLiPb2Br6", "space_group": "R3", "property": "refractive index and optical absorption", "method": {"name": "r²SCAN with spin–orbit coupling, by independent particles, with the shift that would give HSE06's gap without the coupling, and without excitons, local fields or phonons", "program": "dft", "known_error": "In our tests it missed 15 measured gaps of compounds of Tl, Pb or Bi by 0.4 eV on average, mostly too low, and eight refractive indices were 4% too high."}, "notes": ["Each transition is smeared by 0.1 eV, which limits how well an onset is placed.", "If this is a halide perovskite, its gap with the coupling is far too narrow: in our tests by 0.5 eV with germanium, and in static cubic cells by 1.1 to 2.1 with tin and 1.5 with lead.", "The remaining notes are on the crystal's structure and ground state.", "Without spin–orbit coupling, the gap in r²SCAN+rVV10 of a halide of Tl or Pb is typically about 10% too narrow.", "With spin–orbit coupling a gap in r²SCAN+rVV10 is usually too narrow, so it needn't be nearer the real one than the gap without."], "values": {"refractive_index_at_long_wavelengths": 2.08, "electronic_permittivity": 4.34, "refractive_index_at_589_nm": 2.23, "refractive_index_at_589_nm_by_polarisation": {"across c": 2.24, "along c": 2.22}, "birefringence_at_long_wavelengths": 0.018, "birefringence_at_589_nm": 0.02, "abbe_number": null, "onset_of_direct_absorption_at_1_per_μm_eV": 2.67, "onset_above_band_gap_eV": 0.03, "onset_of_direct_absorption_at_10_per_μm_eV": 3.24, "direct_absorption_at_589_nm_per_μm": 0, "efficiency_of_an_ideal_solar_cell_0.5_μm_thick_by_direct_absorption_percent": 8.6}, "structure": {"cell": {"a": 7.549, "c": 20.237}, "sites": [["K", "3a", 0, 0, 0], ["Li", "3a", 0, 0, 0.4875], ["Pb", "3a", 0, 0, 0.2928], ["Pb", "3a", 0, 0, 0.8036], ["Br", "9b", 0.0086, 0.363, 0.2262], ["Br", "9b", 0.0221, 0.7255, 0.3988]], "relaxed_in": "r²SCAN+rVV10", "starting_structure": "a calculated one from the Alexandria database"}, "ground_state": {"method": "r²SCAN+rVV10", "program": "dft", "energy_above_hull_meV_per_atom": 63, "magnetic_order": "none"}, "notes_on_the_results": {"notes": ["Every transition is moved up by 0.36 eV, which without the coupling would make the least direct gap 3.74 eV, as in HSE06. The coupling narrows r²SCAN's least direct gap by 1.07 eV, to 2.32 eV, which the shift makes 2.67 eV. It narrows r²SCAN's band gap by 0.99 eV, and the same change turns the 3.63 eV in HSE06 into 2.64 eV.", "The polarisations' onsets lie close together: their spread, from where one reaches 1 per μm to where all do, is 0.02 eV.", "Up to 10 eV, the mean ε₂, smoothed by 0.1 eV, has 5 peaks, of which the lowest in energy and the most prominent are 3.3 at 3.5 eV, 5.0 at 4.4 eV, 4.7 at 5.0 eV and 4.2 at 6.3 eV.", "The mean index rises by 0.1721 from 656 to 486 nm, for an Abbe number of 7.2, which doesn't count, since the crystal absorbs at or near those wavelengths.", "Sunlight (AM1.5G) offers 4.6 mA/cm² above the band gap of 2.64 eV, of which a film 500 nm thick on a mirror, with no reflection at its front, absorbs 4.0. With only the radiative loss of a perfect absorber with that gap, a film's efficiency would be 8.6%.", "Without the coupling, by the same functional and shift, absorption would reach 1 per μm at 3.74 eV, which is 0.11 eV above its band gap of 3.63 eV; the index at 589 nm would be 2.12; the Abbe number would be 14.1; a film's efficiency would be 0.4%."]}, "run_times": {"this_property": ["r²SCAN single point, 2 runs (10 atoms): 11 s (3×3×3 k-mesh) and 22 s (5×5×5 k-mesh) on 4 vCPUs (Intel Xeon).", "r²SCAN single point with band energies, 5 runs (10 atoms, 3×3×3 k-mesh): from 12 s (bands at 7 k-points) to 40 s (bands at 51 k-points) on 4 vCPUs (Intel Xeon), summing to 2.0 min.", "HSE06 single point with band energies (10 atoms, 16 k-points, bands at 2 k-points): 27 s on 16 vCPUs (Intel Xeon).", "r²SCAN+SOC single point with band energies (10 atoms, 3×3×3 k-mesh, with a search for the band edges over many further k-points): 11 s on 16 vCPUs (Intel Xeon).", "r²SCAN+SOC single point with independent-particle optics (10 atoms, 4×4×4 k-mesh, 12×12×12 k-mesh for the optics, 198 bands): 11 min on 16 vCPUs (Intel Xeon).", "r²SCAN single point with independent-particle optics (10 atoms, 4×4×4 k-mesh, 12×12×12 k-mesh for the optics, 99 bands): 2.4 min on 16 vCPUs (Intel Xeon).", "r²SCAN single point with independent-particle optics (10 atoms, 4×4×4 k-mesh, 99 bands, k·p interpolation between the k-points): 60 s on 4 vCPUs (Intel Xeon).", "Together these used 4.0 vCPU-hours."]}}